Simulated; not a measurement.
{"formula": "Pd4InSb12", "space_group": "Im-3", "property": "plasma frequency and Fermi velocity", "method": {"name": "r²SCAN+rVV10", "program": "The DFT code and BoltzTraP2 26.3.1", "known_error": "In our tests on 28 metals, its plasma frequencies missed the measured ones by 13% in the median and were mostly too high, most of all in the magnets Fe and FeSn, at 1.7 and 2.6 times the measured."}, "notes": ["BoltzTraP2 interpolated the bands from 213 irreducible k-points. The sums over the Fermi surface are at 300 K, without spin–orbit coupling. The plasma frequency is Drude's, unscreened. All electrons are taken to have one mean free path λ, which isn't calculated. Correlations that make electrons heavier are left out."], "structure": {"cell": {"a": 9.5}, "sites": [["Pd", "8c", 0.25, 0.25, 0.25], ["In", "2a", 0, 0, 0], ["Sb", "24g", 0, 0.1537, 0.3436]], "relaxed_in": "r²SCAN+rVV10", "starting_structure": "a calculated one from the Alexandria database"}, "values": {"plasma_frequency_eV": 3.66, "rms_fermi_velocity_1e5_m_per_s": 4.7, "resistivity_times_mean_free_path_1e-16_ohm_m2": 18.5}, "ground_state": {"method": "r²SCAN+rVV10", "program": "dft", "energy_above_hull_meV_per_atom": 53, "magnetic_order": "none"}, "notes_on_the_results": {"notes": ["On their own k-mesh, these sums have 0.58 states per eV and atom at the Fermi level."]}, "run_times": {"this_property": ["r²SCAN+rVV10 single point with band energies, 7 runs (17 atoms, 5×5×5 k-mesh): from 8 s (bands at 18 k-points) to 42 s (bands at 320 k-points) on 16 vCPUs, summing to 2.9 min.", "BoltzTraP2, band interpolation and Boltzmann transport, 4 runs (17 atoms): from 4 s (9 bands, 18 irreducible k-points) to 5 s (9 bands, 213 irreducible k-points) on 4 vCPUs (Intel Xeon), summing to 18 s.", "Together these used 47 vCPU-minutes."]}}